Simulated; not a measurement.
{"material": "amorphous B₅₈Al₄₂ oxide", "family": "silicate glasses and oxynitrides", "design": {"base": "B", "second": "Al", "second_percent": 42, "third": null, "third_percent": 0, "fourth": null, "fourth_percent": 0, "nitrogen": 0}, "nominal_atomic_percent": {"Al": 16.8, "B": 23.2, "O": 60.0}, "method": "One cell of this glass, which learned potentials quenched from the melt and DFT then relaxed. One cell's values scatter about the glass's. Springs kept the hot anions from pairing. So fast a quench leaves more disorder than a real glass has, and the composition may really crystallise or unmix. VASP then calculated the cells in r²SCAN+rVV10 at one k-point, without spin. A cell counts as relaxed if no force is over 0.15 eV/Å. A learned potential proposes how the ions follow a strain or a field, and directions in which it slides are pinned. That can leave one cell's modulus a fifth too high. The moduli are Voigt's averages, an upper bound. Neighbours are counted within 1.32 times the cation's usual distance to its three nearest anions, and their means are over the cations. The mean bond length averages each kind of bond's median. The formation energy is from the elements' crystals and molecules, whose runs had their own cutoff and k-meshes, with no correction. The electrons' responses are plain r²SCAN's. The spectrum is of independent electrons on a finer mesh, with the empty bands raised by HSE06's shift. Tauc's line is fitted where α is 30,000 to 200,000 per cm, and no gap is given where it ends well below the cells' lowest transitions. The index is at 633 nm, from ε∞ in a finite field, with that spectrum's dispersion.", "check_against_measurements": {"summary": "Against measurements on dense films and bulk glasses of oxides and oxynitrides, this method's mean error, and its root-mean-square error in a change, were: density 1% low and 5% (45 cases); Young's modulus 18% low and 21% (29 cases); index 1% high and 3% (34 cases); dielectric constant κ 3% low and 37% (76 cases); Tauc gap 13% low and 23% (31 cases, and 1 with no value). Over amorphous materials of all sorts, they were 1% high and 2% for 50 bond lengths, and 1% high and 13% for 53 coordination numbers. No formation energy or thermal conductivity was compared.", "properties": {"density": {"bar": "met", "least_change_taken_as_resolved": "12%"}, "Young's modulus": {"bar": "missed, with an error in a change of 21% (23% among films), against a bar of 11% and 64% for predicting no change", "least_change_taken_as_resolved": "26%"}, "refractive index": {"bar": "missed, with an error in a change of 4.1% among films, against a bar of 3.5% and 19% for predicting no change", "least_change_taken_as_resolved": "7%"}, "dielectric constant κ": {"bar": "missed, with an error in a change of 37% (45% among films), against a bar of 15% and 90% for predicting no change", "least_change_taken_as_resolved": "57%"}, "Tauc gap": {"bar": "missed, with an error in a change of 23%, against a bar of 9% and 39% for predicting no change", "least_change_taken_as_resolved": "26%"}, "mean bond length": {"bar": "missed, with an error in a change of 2.7% among films, against a bar of 2% and 22% for predicting no change", "least_change_taken_as_resolved": "4%"}, "mean coordination number": {"bar": "missed, with an error in a change of 13% (15% among films), against a bar of 10% and 69% for predicting no change", "least_change_taken_as_resolved": "17%"}}}, "atoms_in_the_cell": {"Al": 16, "B": 24, "O": 60}, "density_g_per_cm3": 2.389, "youngs_modulus_gpa": 61.518, "mean_coordination": 3.5, "mean_bond_length_angstrom": 1.567, "formation_energy_ev_per_atom": -2.753, "static_dielectric_constant": 5.357, "refractive_index": 1.561, "tauc_gap_ev": 6.92, "bulk_modulus_gpa": 41.408, "shear_modulus_gpa": 24.56, "electronic_dielectric_constant": 2.405, "hse06_gap_between_levels_at_gamma_ev": 5.97, "failures": [], "structure_from_the_learned_potential": {"cubic_cell_side_angstrom": 10.464, "positions_angstrom": {"Al": [[1.436, 0.169, 0.869], [10.052, 5.053, 1.539], [8.777, 8.985, 3.859], [0.918, 5.547, 9.178], [8.526, 6.36, 7.627], [2.913, 2.589, 2.863], [5.225, 0.032, 2.596], [0.648, 4.247, 4.37], [5.598, 3.92, 5.587], [4.165, 9.256, 9.779], [1.573, 0.681, 6.095], [5.989, 9.054, 5.254], [4.759, 4.269, 0.513], [5.57, 7.218, 3.025], [10.219, 7.888, 0.037], [1.918, 8.181, 7.975]], "B": [[4.497, 7.755, 7.42], [2.321, 3.106, 8.547], [7.776, 8.029, 1.398], [7.373, 0.627, 4.071], [5.426, 5.485, 7.946], [9.465, 1.076, 7.052], [3.168, 0.831, 9.341], [3.291, 6.632, 10.095], [7.206, 0.49, 6.586], [0.496, 6.956, 3.373], [3.849, 2.327, 6.83], [7.089, 8.982, 8.378], [0.58, 2.229, 1.127], [6.428, 2.232, 10.228], [6.183, 10.297, 10.387], [4.231, 4.832, 3.145], [0.142, 9.749, 8.133], [0.748, 6.187, 6.626], [2.646, 0.051, 3.502], [1.641, 8.598, 2.198], [7.533, 6.889, 5.087], [7.149, 5.692, 1.508], [8.326, 3.548, 4.509], [7.107, 4.295, 9.139]], "O": [[7.905, 8.919, 2.376], [0.397, 5.59, 3.102], [6.61, 0.969, 3.038], [2.448, 9.731, 2.324], [4.259, 6.143, 2.834], [8.659, 0.246, 4.157], [9.549, 0.099, 8.06], [5.05, 8.057, 6.248], [0.753, 8.858, 1.173], [8.432, 5.49, 1.789], [4.728, 6.645, 8.178], [6.836, 9.958, 7.416], [7.644, 8.348, 5.121], [10.457, 1.126, 0.6], [8.554, 7.954, 0.322], [6.642, 6.449, 4.19], [0.657, 5.176, 5.787], [2.543, 10.197, 10.052], [4.403, 0.484, 9.014], [5.288, 8.951, 3.573], [7.81, 7.904, 8.126], [3.741, 0.919, 3.276], [5.202, 10.035, 0.89], [5.11, 2.489, 6.404], [6.92, 0.922, 10.267], [9.985, 7.744, 3.825], [3.845, 7.749, 0.157], [5.853, 5.172, 6.74], [8.083, 5.079, 8.682], [6.22, 4.804, 1.299], [5.758, 4.732, 9.084], [6.692, 7.098, 1.552], [0.059, 1.521, 6.381], [3.113, 1.25, 6.5], [1.619, 7.206, 6.567], [3.842, 3.894, 2.131], [10.345, 6.173, 7.812], [3.641, 8.66, 8.054], [5.208, 2.581, 0.201], [2.158, 6.831, 9.2], [8.297, 6.179, 5.916], [7.363, 3.086, 9.686], [6.294, 9.154, 9.552], [2.345, 1.897, 9.222], [0.13, 6.136, 0.205], [1.24, 9.799, 7.299], [0.151, 3.474, 1.29], [4.488, 4.265, 4.325], [1.837, 3.092, 4.068], [1.904, 1.818, 1.593], [8.164, 1.424, 6.722], [6.573, 0.331, 5.317], [3.511, 5.35, 10.402], [9.516, 3.517, 4.132], [3.251, 3.363, 7.586], [0.291, 8.668, 8.987], [1.338, 3.95, 8.889], [7.123, 3.454, 4.808], [1.8, 10.431, 4.492], [1.697, 7.535, 2.976]]}}, "structure_relaxed_by_dft": {"cubic_cell_side_angstrom": 10.469, "positions_angstrom": {"Al": [[1.437, 0.146, 0.888], [10.057, 5.042, 1.52], [8.781, 8.983, 3.854], [0.909, 5.553, 9.172], [8.535, 6.367, 7.627], [2.907, 2.584, 2.862], [5.226, 0.035, 2.598], [0.645, 4.245, 4.368], [5.597, 3.921, 5.581], [4.173, 9.261, 9.787], [1.578, 0.702, 6.102], [5.991, 9.044, 5.236], [4.759, 4.266, 0.517], [5.567, 7.218, 3.003], [10.231, 7.89, 0.025], [1.914, 8.206, 7.986]], "B": [[4.492, 7.762, 7.425], [2.346, 3.119, 8.56], [7.782, 8.04, 1.39], [7.378, 0.624, 4.077], [5.423, 5.483, 7.953], [9.474, 1.104, 7.05], [3.178, 0.841, 9.361], [3.287, 6.632, 10.103], [7.208, 0.499, 6.596], [0.486, 6.941, 3.378], [3.88, 2.328, 6.846], [7.09, 8.985, 8.383], [0.552, 2.204, 1.132], [6.441, 2.229, 10.23], [6.187, 10.298, 10.395], [4.22, 4.837, 3.155], [0.143, 9.781, 8.141], [0.757, 6.215, 6.608], [2.65, 0.046, 3.516], [1.652, 8.575, 2.209], [7.534, 6.885, 5.082], [7.153, 5.685, 1.504], [8.318, 3.562, 4.51], [7.124, 4.304, 9.147]], "O": [[7.908, 8.929, 2.374], [0.382, 5.574, 3.085], [6.609, 0.968, 3.049], [2.449, 9.717, 2.341], [4.25, 6.15, 2.838], [8.665, 0.238, 4.167], [9.553, 0.124, 8.063], [5.062, 8.081, 6.264], [0.769, 8.83, 1.174], [8.44, 5.486, 1.774], [4.71, 6.639, 8.175], [6.869, 9.992, 7.456], [7.648, 8.346, 5.118], [10.445, 1.08, 0.622], [8.568, 7.977, 0.317], [6.638, 6.461, 4.176], [0.676, 5.208, 5.761], [2.553, 10.206, 10.073], [4.411, 0.49, 9.023], [5.286, 8.949, 3.561], [7.813, 7.906, 8.12], [3.739, 0.92, 3.27], [5.205, 10.046, 0.895], [5.144, 2.476, 6.406], [6.93, 0.915, 10.262], [9.979, 7.734, 3.824], [3.844, 7.752, 0.16], [5.854, 5.159, 6.748], [8.102, 5.093, 8.695], [6.211, 4.801, 1.318], [5.774, 4.747, 9.1], [6.7, 7.1, 1.543], [0.076, 1.556, 6.396], [3.111, 1.271, 6.515], [1.614, 7.245, 6.566], [3.844, 3.886, 2.134], [10.353, 6.185, 7.804], [3.639, 8.67, 8.067], [5.218, 2.584, 0.193], [2.151, 6.839, 9.203], [8.299, 6.177, 5.915], [7.378, 3.088, 9.69], [6.277, 9.148, 9.558], [2.359, 1.915, 9.251], [0.127, 6.135, 0.196], [1.246, 9.828, 7.307], [0.125, 3.456, 1.266], [4.464, 4.272, 4.343], [1.834, 3.087, 4.071], [1.885, 1.801, 1.612], [8.17, 1.442, 6.701], [6.576, 0.311, 5.326], [3.512, 5.348, 10.411], [9.516, 3.523, 4.16], [3.307, 3.365, 7.621], [0.295, 8.691, 8.993], [1.355, 3.969, 8.863], [7.108, 3.473, 4.777], [1.803, 10.443, 4.506], [1.695, 7.521, 3.001]]}}, "run_times": ["melt and quench on the learned potential PET-MAD-S 1.6 (with VASP's single points, to correct its pressure), 6 runs (100 atoms): 2,994 to 3,228 s each on 4 vCPUs (Intel Xeon).", "r²SCAN+rVV10 relaxation in VASP, 6 runs (100 atoms): 191 to 1,300 s each on 16 vCPUs (AMD EPYC, Intel Xeon).", "r²SCAN response to a field in VASP, 4 runs (100 atoms): 450 to 1,286 s each on 16 vCPUs (AMD EPYC, Intel Xeon).", "r²SCAN+rVV10 force constants in VASP, 4 runs (100 atoms): 385 to 506 s each on 16 vCPUs (AMD EPYC, Intel Xeon).", "r²SCAN+rVV10 elastic constants in VASP, 5 runs (100 atoms): 540 to 715 s each on 16 vCPUs (AMD EPYC, Intel Xeon).", "HSE06 levels in VASP, 4 runs (100 atoms): 69 to 114 s each on 16 vCPUs (AMD EPYC, Intel Xeon).", "r²SCAN optical spectrum in VASP, 4 runs (100 atoms): 310 to 778 s each on 16 vCPUs (AMD EPYC, Intel Xeon).", "r²SCAN+rVV10 elastic constants in VASP, with no result: 636 s on 16 vCPUs (Intel Xeon)."]}